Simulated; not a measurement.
{"formula": "KLi3GeO4", "space_group": "P-1", "property": "electric field gradients and quadrupole couplings", "method": {"name": "r²SCAN", "program": "dft", "known_error": "In our tests on 74 crystals, 83 quadrupole couplings of various elements lay typically 10% from the measured ones, and within 25% four times in five, though small ones can be far off."}, "notes": ["The gradients are for atoms at rest. Vzz is the tensor's principal value of largest size. A coupling is the size of eQVzz/h, for the isotope's tabulated quadrupole moment Q (Stone, IAEA, INDC(NDS)-0833, 2021). A site's number counts its element's sites in the structure's order.", "The remaining notes are on the crystal's structure and ground state.", "The gap in r²SCAN is typically 20 to 30% too narrow, by our tests."], "caution": "Some of these results are doubtful; see the notes after them.", "structure": {"cell": {"a": 5.83, "b": 7.447, "c": 9.889, "alpha": 83.47, "beta": 76.48, "gamma": 79.65}, "sites": [["K", "2i", 0.0014, 0.3836, 0.3845], ["K", "2i", 0.0414, 0.1412, 0.128], ["Li", "2i", 0.1897, 0.4485, 0.8969], ["Li", "2i", 0.1959, 0.1755, 0.6465], ["Li", "2i", 0.1889, 0.9439, 0.3958], ["Li", "2i", 0.4305, 0.0478, 0.8761], ["Li", "2i", 0.4645, 0.5744, 0.3714], ["Li", "2i", 0.4763, 0.322, 0.1136], ["Ge", "2i", 0.1655, 0.7061, 0.1484], ["Ge", "2i", 0.4427, 0.7907, 0.6342], ["O", "2i", 0.1401, 0.2038, 0.8491], ["O", "2i", 0.1787, 0.7111, 0.3244], ["O", "2i", 0.19, 0.9352, 0.593], ["O", "2i", 0.1929, 0.4859, 0.0905], ["O", "2i", 0.3482, 0.6093, 0.7573], ["O", "2i", 0.363, 0.8376, 0.0343], ["O", "2i", 0.3813, 0.3265, 0.5093], ["O", "2i", 0.3934, 0.1037, 0.278]], "relaxed_in": "r²SCAN", "starting_structure": "a measured one from the Crystallography Open Database"}, "values": {"sites": {"K1": {"Vzz_1e21_V_per_m2": 2.05, "asymmetry": 0.53, "isotope": "39K", "quadrupole_coupling_size_MHz": 2.98, "highest_NQR_line_MHz": 1.56}, "K2": {"Vzz_1e21_V_per_m2": -1.35, "asymmetry": 0.87, "isotope": "39K", "quadrupole_coupling_size_MHz": 1.97, "highest_NQR_line_MHz": 1.1}, "Li1": {"Vzz_1e21_V_per_m2": 0.195, "asymmetry": 0.17, "Vzz_axis": "at 86° to its shortest bond (to O)", "isotope": "7Li", "quadrupole_coupling_size_MHz": 0.188, "highest_NQR_line_MHz": 0.095}, "Li2": {"Vzz_1e21_V_per_m2": 0.22, "asymmetry": 0.24, "Vzz_axis": "at 85° to its shortest bond (to O)", "isotope": "7Li", "quadrupole_coupling_size_MHz": 0.21, "highest_NQR_line_MHz": 0.106}, "Li3": {"Vzz_1e21_V_per_m2": 0.21, "asymmetry": 0.16, "Vzz_axis": "at 84° to its shortest bond (to O)", "isotope": "7Li", "quadrupole_coupling_size_MHz": 0.202, "highest_NQR_line_MHz": 0.101}, "Li4": {"Vzz_1e21_V_per_m2": 0.135, "asymmetry": 0.16, "Vzz_axis": "at 81° to its shortest bond (to O)", "isotope": "7Li", "quadrupole_coupling_size_MHz": 0.131, "highest_NQR_line_MHz": 0.066}, "Li5": {"Vzz_1e21_V_per_m2": 0.26, "asymmetry": 0.3, "Vzz_axis": "at 81° to its shortest bond (to O)", "isotope": "7Li", "quadrupole_coupling_size_MHz": 0.247, "highest_NQR_line_MHz": 0.125}, "Li6": {"Vzz_1e21_V_per_m2": 0.25, "asymmetry": 0.34, "Vzz_axis": "at 90° to its shortest bond (to O)", "isotope": "7Li", "quadrupole_coupling_size_MHz": 0.238, "highest_NQR_line_MHz": 0.121}, "Ge1": {"Vzz_1e21_V_per_m2": 3.94, "asymmetry": 0.09, "isotope": "73Ge", "quadrupole_coupling_size_MHz": 18.7, "highest_NQR_line_MHz": 3.11}, "Ge2": {"Vzz_1e21_V_per_m2": 4.04, "asymmetry": 0.22, "isotope": "73Ge", "quadrupole_coupling_size_MHz": 19.2, "highest_NQR_line_MHz": 3.18}, "O1": {"Vzz_1e21_V_per_m2": 8.17, "asymmetry": 0.11, "isotope": "17O", "quadrupole_coupling_size_MHz": 5.06, "highest_NQR_line_MHz": 1.51}, "O2": {"Vzz_1e21_V_per_m2": 8.78, "asymmetry": 0.06, "isotope": "17O", "quadrupole_coupling_size_MHz": 5.44, "highest_NQR_line_MHz": 1.63}, "O3": {"Vzz_1e21_V_per_m2": 9.55, "asymmetry": 0.02, "isotope": "17O", "quadrupole_coupling_size_MHz": 5.91, "highest_NQR_line_MHz": 1.77}, "O4": {"Vzz_1e21_V_per_m2": 8.6, "asymmetry": 0.04, "isotope": "17O", "quadrupole_coupling_size_MHz": 5.32, "highest_NQR_line_MHz": 1.6}, "O5": {"Vzz_1e21_V_per_m2": 8.18, "asymmetry": 0.04, "isotope": "17O", "quadrupole_coupling_size_MHz": 5.06, "highest_NQR_line_MHz": 1.52}, "O6": {"Vzz_1e21_V_per_m2": 9.15, "asymmetry": 0.1, "isotope": "17O", "quadrupole_coupling_size_MHz": 5.66, "highest_NQR_line_MHz": 1.7}, "O7": {"Vzz_1e21_V_per_m2": 8.8, "asymmetry": 0.07, "isotope": "17O", "quadrupole_coupling_size_MHz": 5.44, "highest_NQR_line_MHz": 1.63}, "O8": {"Vzz_1e21_V_per_m2": 8.69, "asymmetry": 0.01, "isotope": "17O", "quadrupole_coupling_size_MHz": 5.38, "highest_NQR_line_MHz": 1.61}}}, "ground_state": {"method": "r²SCAN", "program": "dft", "energy_above_hull_meV_per_atom": 0, "magnetic_order": "none"}, "notes_on_the_results": {"notes": ["Where the asymmetry is near 1, Vzz's sign and axis say little."]}, "run_times": {"this_property": ["r²SCAN single point with electric field gradients (36 atoms, 108 k-points): 19 s on 16 vCPUs (AMD EPYC)."]}}